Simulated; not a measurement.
{"step": "SiH2* → SiH* + H*", "face": "Co(0001)", "about": "Part of a network of reactions for the thermal atomic layer deposition of Co on itself. The slab was cut from the crystal at rev-vdW-DF2's lattice (a = 2.478, c = 4.003 Å), and is 6.0 Å thick, with its lowest 50% of atoms held. It's a magnet in rev-vdW-DF2, with up to 1.7 μB on an atom, and the learned potentials that proposed its structures take no spin. In rev-vdW-DF2's tests of this slab with Cl, CO and an adatom, a finer k-mesh than the energies' moved an energy of adsorption by up to 0.02 eV (1.2%), a wider cell (where the site was the same) by 0.01 eV (0.7%), and more held layers by 0.02 eV (0.9%), where the percentages are of those energies' mean size. r²SCAN+rVV10 makes the clean slab a stronger magnet than rev-vdW-DF2 does (1.80 μB an atom against 1.67), and can stand apart on it: counted from CH₄ and H₂, it puts a C atom 0.67 eV higher, against at most 0.13 on the pure metals without spin.", "method": "Plane-wave PAW DFT in our DFT code. rev-vdW-DF2 made the structures and vibrations, from starts that learned potentials proposed, and r²SCAN+rVV10, optB88-vdW and RPBE are single points on those structures. optB88-vdW is close kin to rev-vdW-DF2, so their agreement shows little, and RPBE has no dispersion, so it binds large fragments too weakly. A star marks what is adsorbed. Each fragment is alone in its cell on a clean face, where a film that grows is crowded and rough. Energies are electronic, with no zero-point energy unless they say so. The slab is Co64, with its lowest 32 atoms held, in a cell of 0.85 nm² by 22.5 Å, with a dipole correction. Its k-mesh is 2×2 shifted for structures and 3×3 shifted for energies, which are extrapolated from a Gaussian smearing of 0.2 eV. Each energy had a search for lower electronic states. rev-vdW-DF2's also tested for a magnet, and the other methods have spin only where it found one. Wavenumbers are with the slab held still, so by the reduced mass the stretch of a bond to one of its atoms is too low, by up to about half where that atom is much the lighter. Reactants and products are each at their lowest found, and apart, from runs that aren't among those timed here. Atoms count as bonded within 1.22 times the sum of their covalent radii plus 0.1 Å, and hollows of different stacking aren't told apart.", "search": "The learned potential PET-MAD began 36 scans and 80 guesses with the bonds half made, and refined the lowest. DFT tried 1 of the lowest paths, and a lower one may exist. Moves between sites and conformers are taken to be faster than the step. One calculator jumped between all these structures, which is the likely cause of any warning on its trajectory's energy.", "known_errors": ["Against 15 barriers of small molecules on Ru, Rh, Ir and NiAl, derived from measurements (three are those of functionals that match molecular beams, one of them RPBE), the mean absolute error was 0.41 eV (46% of the mean size) in rev-vdW-DF2, 0.50 (55%) in r²SCAN+rVV10, 0.35 (39%) in optB88-vdW and 0.16 (18%) in RPBE. On average rev-vdW-DF2 put the 7 from the gas 0.56 eV (77%) too low, the 5 splittings on the surface 0.29 eV (31%) too low and the 3 recombinations 0.28 eV (22%) too high. In rev-vdW-DF2, 29 differences between them of over 0.2 eV (0.87 on average) were 58% off, and 86% had the right sign. So rev-vdW-DF2 missed our pass mark (0.2 eV and 25%, with differences under 50% off and 85% right in sign). RPBE met it. Trends between faces are barely tested. No measured case had a halogen, a precursor or a large ligand, or was on Mo or a silicide.", "A random 162 steps were searched again on PET-MAD alone, about three times as hard and from another seed. In rev-vdW-DF2 its top was over 0.1 eV lower (about 14% of a typical barrier) in 24, and that much higher in 11. Only 10 of the lower ones were converged saddles that lead to the products, and those were at most 0.5 eV lower.", "As a test of the program alone, VASP made r²SCAN+rVV10 single points on the same structures for 1099 steps of smaller fragments without spin. Its barriers differed from our DFT code's by a mean 0.004 eV (0.6% of their mean size), and by at most 0.03."], "outcome": "In DFT a rough band between a minimum of the reactants and one of the products showed no saddle above both, so the top is the highest minimum on it.", "top_above_the_reactants_eV": {"rev-vdW-DF2": 0.48, "r²SCAN+rVV10": 0.41, "optB88-vdW": 0.4, "RPBE": 0.33, "range": "0.15 eV, 37% of their mean size (0.08 eV without RPBE)"}, "reaction_energy_eV": {"rev-vdW-DF2": -0.21, "r²SCAN+rVV10": -0.18, "optB88-vdW": -0.21, "RPBE": -0.21, "range": "0.03 eV, 15% of their mean size (0.03 eV without RPBE)", "signs": "agree"}, "rates": {"about": "By transition-state theory, at kT/h over the highest in free energy of the top and the two sides, with no tunnelling, diffusion or count of equivalent paths. Where two fragments meet, a constant is per site, and is to be multiplied by both coverages. The adsorbate's atoms vibrate harmonically on a rigid slab, with imaginary modes and those under 50 cm⁻¹ raised to that, which understates the entropy of what is loosely bound.", "°C": [200, 300, 400], "forward": {"rev-vdW-DF2_zero_point_change_to_the_top_eV": 0.01, "rev-vdW-DF2_prefactor_over_the_top_at_300_°C_per_s": "5.7e+13", "log10_rate_constant_per_s": {"rev-vdW-DF2": [8.5, 9.5, 10.2], "r²SCAN+rVV10": [9.2, 10.1, 10.7], "optB88-vdW": [9.3, 10.2, 10.8], "RPBE": [10.1, 10.8, 11.3], "range": [1.6, 1.3, 1.1], "range_without_RPBE": [0.8, 0.7, 0.6]}}, "backward": {"rev-vdW-DF2_zero_point_change_to_the_top_eV": 0.01, "rev-vdW-DF2_prefactor_over_the_top_at_300_°C_per_s": "7.7e+13", "log10_rate_constant_per_s": {"rev-vdW-DF2": [6.3, 7.8, 8.8], "r²SCAN+rVV10": [7.4, 8.6, 9.5], "optB88-vdW": [7.2, 8.5, 9.4], "RPBE": [8.0, 9.2, 10.0], "range": [1.7, 1.4, 1.2], "range_without_RPBE": [1.1, 0.8, 0.7]}}}, "in_rev-vdW-DF2": {"apart": {"SiH2*": "Si to 3 Co; H to 1 Co", "H*": "H to 3 Co", "SiH*": "Si to 3 Co"}, "along_the_path": {"before": {"eV_against_the_top_on_the_structures_mesh": 0.0, "parting_Si1–H3_Å": 1.51, "bonded": "Si to 4 Co"}, "top": {"eV_against_the_top_on_the_structures_mesh": 0.0, "parting_Si1–H3_Å": 1.51, "bonded": "Si to 4 Co"}, "after": {"eV_against_the_top_on_the_structures_mesh": -0.7, "parting_Si1–H3_Å": 3.01, "bonded": "Si to 3 Co; H to 3 Co"}}, "at_the_top": {"bonds_to_the_slab_Å": {"Si1–Co(s)": [2.27, 2.27, 2.83, 2.83]}, "own_bonds_Å": {"Si1–H2": 1.51, "Si1–H3": 1.51}, "bader_charge_e": 0.2, "bader_charges_e": {"Si1": 1.46, "H2": -0.63, "H3": -0.63}, "work_function_eV": {"clean": 5.21, "with_it": 5.15}, "d_band_centre_of_the_bonded_atoms_when_clean_eV": -1.39, "moment_of_the_cell_μB": {"clean": 106.89, "with_it": 105.8}, "largest_move_of_a_slab_atom_Å": 0.04, "wavenumbers_cm-1": "49i 155 273 313 320 494 918 2048 2056", "structure_Å": "Si1 0.00 0.00 1.89; H2 1.02 0.59 2.83; H3 -1.03 -0.59 2.81; Co(s) -1.85 -1.07 0.02; Co(s) 0.63 -1.11 0.01; Co(s) -0.64 1.10 0.00; Co(s) 1.84 1.06 0.02"}}, "run_times": ["a search for a fragment's poses with the learned potential PET-MAD (67 atoms): 178 s on 16 vCPUs (AMD EPYC).", "a search for a step's saddles with the learned potential PET-MAD (67 atoms): 2,096 s on 16 vCPUs (AMD EPYC).", "rev-vdW-DF2 search for a saddle and its ends in our DFT code, with the learned potential PET-MAD choosing the steps (67 atoms): 1,103 s on 16 vCPUs (AMD EPYC).", "rev-vdW-DF2 relaxation of a slab in our DFT code (64 atoms): 82 s on 16 vCPUs (Intel Xeon).", "rev-vdW-DF2 single point on a slab in our DFT code, with a search for lower electronic states, 3 runs (64 to 67 atoms): 104 to 294 s each on 16 vCPUs (AMD EPYC, Intel Xeon).", "r²SCAN+rVV10 single point on a slab in our DFT code, with a search for lower electronic states, 2 runs (64 to 67 atoms): 241 to 244 s each on 16 vCPUs (AMD EPYC).", "optB88-vdW single point on a slab in our DFT code, with a search for lower electronic states, 2 runs (64 to 67 atoms): 277 to 349 s each on 16 vCPUs (Intel Xeon).", "RPBE single point on a slab in our DFT code, with a search for lower electronic states, 2 runs (64 to 67 atoms): 124 to 147 s each on 16 vCPUs (AMD EPYC).", "rev-vdW-DF2 force constants of an adsorbate by finite differences in our DFT code (67 atoms): 470 s on 16 vCPUs (Intel Xeon)."]}